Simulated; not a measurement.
{"formula": "Ba(H2PO2)2", "space_group": "Ccce", "property": "dielectric response", "method": {"name": "r²SCAN perturbation theory for the field, and r²SCAN+rVV10 finite displacements for the vibrations, at 0 K", "program": "dft"}, "notes": ["Any group that turns in the real crystal, and would add to the static permittivity, is held here in one orientation.", "The indices and the reflectance, at normal incidence, hold well below the gap and above the vibrations, and the polarisability is by Clausius and Mossotti's relation. A single permittivity is a mean over directions, and the single index and the reflectance follow from the mean electronic permittivity. The principal indices are listed lowest first, and the birefringence is their spread.", "Tensors have x along a and y in the plane of a and b, and a Born tensor is that of the atom at its site's listed position, with a row for each direction of the field.", "The listed frequencies are harmonic, at Γ and transverse, with each degenerate set given once. Stability away from Γ wasn't calculated.", "The remaining notes are on the crystal's structure and ground state.", "The gap in r²SCAN+rVV10 is typically 20 to 30% too narrow, by our tests."], "structure": {"origin_choice": 2, "cell": {"a": 6.259, "b": 15.062, "c": 6.125}, "sites": [["Ba", "4a", 0, 0.25, 0.25], ["H", "16i", 0.1208, 0.0436, 0.6195], ["P", "8f", 0, 0.6021, 0.25], ["O", "16i", 0.1497, 0.1543, 0.896]], "relaxed_in": "r²SCAN+rVV10", "starting_structure": "a measured one from the Crystallography Open Database"}, "values": {"static_permittivity": 5.16, "electronic_permittivity": 2.68, "ionic_permittivity": 2.48, "refractive_index": 1.64, "principal_refractive_indices": [1.625, 1.635, 1.648], "birefringence": 0.023, "reflectance_below_the_gap": 0.058, "electronic_polarisability_Å3_per_formula_unit": 12.4, "static_permittivity_tensor": [[5.57, 0, 0], [0, 4.36, 0], [0, 0, 5.54]], "electronic_permittivity_tensor": [[2.72, 0, 0], [0, 2.64, 0], [0, 0, 2.67]], "born_charges_e": [{"site": "Ba", "mean": 2.67, "tensor": [[2.8, 0, 0], [0, 2.44, 0], [0, 0, 2.78]]}, {"site": "H", "mean": -0.28, "tensor": [[-0.25, 0.08, 0.06], [0.07, -0.3, -0.1], [0.03, -0.09, -0.27]]}, {"site": "P", "mean": 2.44, "tensor": [[2.49, 0, -0.57], [0, 2.38, 0], [-0.69, 0, 2.45]]}, {"site": "O", "mean": -1.61, "tensor": [[-1.69, -0.46, -0.31], [-0.47, -1.5, -0.45], [-0.34, -0.44, -1.64]]}], "infrared_active_frequencies_cm-1": [109, 113, 126, 151, 165, 166, 166, 170, 242, 250, 447, 792, 805, 903, 1022, 1076, 1087, 1146, 1148, 1149, 2398, 2418, 2418], "permittivity_that_each_adds": [0.08, 0.33, 0.35, 0.05, 0.09, 0.13, 0.09, 0.3, 0.33, 0.31, 0.08, 0.03, 0.03, 0.0, 0.08, 0.01, 0.01, 0.07, 0.01, 0.06, 0.0, 0.0, 0.01], "other_optical_frequencies_cm-1": [77, 84, 84, 93, 107, 139, 148, 153, 154, 162, 165, 172, 195, 201, 251, 251, 274, 440, 462, 480, 799, 812, 919, 921, 940, 1039, 1041, 1060, 1084, 1095, 1151, 1151, 1152, 1152, 1159, 2413, 2425, 2428, 2432, 2433], "highest_polar_longitudinal_frequency_cm-1": 2429}, "ground_state": {"method": "r²SCAN+rVV10", "program": "dft", "energy_above_hull_meV_per_atom": 53, "magnetic_order": "none"}, "notes_on_the_results": {"notes": ["Light that passes straight through the layers has indices of 1.635 and 1.648, which differ by 0.013.", "For a field straight across the layers the static permittivity is 4.36. Of the 2.48 that the ions add to the mean permittivity, 0.35 comes from the vibration at 126 cm⁻¹ (kinetic energy 36% O, 34% P and 27% Ba), 0.33 from that at 242 cm⁻¹ (47% O, 30% H and 21% P) and 0.33 from that at 113 cm⁻¹ (64% O, 22% Ba and 10% P). The polar vibrations' mean frequency, weighted by what each adds and taken over inverse squares, is 170 cm⁻¹. That leaves out those under 113 cm⁻¹, which together add only 0.08.", "The lowest optical vibration's kinetic energy is 41% O, 30% Ba and 22% P, and the highest one's 98% H.", "The structure's symmetry forbids piezoelectricity."], "on_the_method": {"known_error": "In our tests against measurements, in r²SCAN, electronic permittivities of main-group and closed-shell compounds were typically 4% too high (65 crystals), and static ones under 20 were 4% off (85, mostly measured at room temperature), but no tested crystal was molecular or hydrogen-bonded."}}, "run_times": {"this_property": ["r²SCAN+rVV10 finite-difference Γ-point phonons with their ground state (22 atoms, 36 k-points): 55 s on 16 vCPUs (AMD EPYC).", "r²SCAN DFPT permittivity and Born charges with their ground state (22 atoms, 36 k-points, further k-points of its own for the field's response): 12 s on 16 vCPUs (AMD EPYC).", "Together these used 18 vCPU-minutes."]}}